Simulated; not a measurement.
{"formula": "Mg4AgIn3", "space_group": "P4/mmm", "property": "plasma frequency and Fermi velocity", "method": {"name": "r²SCAN", "program": "The DFT code and BoltzTraP2 26.3.1", "known_error": "In our tests on 28 metals, its plasma frequencies missed the measured ones by 13% in the median and were mostly too high, most of all in the magnets Fe and FeSn, at 1.7 and 2.6 times the measured."}, "notes": ["BoltzTraP2 interpolated the bands from 5166 irreducible k-points. The sums over the Fermi surface are at 300 K, without spin–orbit coupling. The plasma frequency is Drude's, unscreened. All electrons are taken to have one mean free path λ, which isn't calculated. Correlations that make electrons heavier are left out."], "structure": {"cell": {"a": 3.248, "c": 16.376}, "sites": [["Mg", "2g", 0, 0, 0.1034], ["Mg", "2g", 0, 0, 0.3683], ["Ag", "1c", 0.5, 0.5, 0], ["In", "1d", 0.5, 0.5, 0.5], ["In", "2h", 0.5, 0.5, 0.2362]], "relaxed_in": "r²SCAN", "starting_structure": "a calculated one from the Alexandria database"}, "values": {"plasma_frequency_eV": 8.09, "rms_fermi_velocity_1e5_m_per_s": 12.3, "resistivity_times_mean_free_path_1e-16_ohm_m2": 9.8, "lowest_plasma_frequency_eV": 7.22, "highest_plasma_frequency_eV": 8.5, "resistivity_times_mean_free_path_along_best_axis_1e-16_ohm_m2": 9.15, "resistivity_times_mean_free_path_along_worst_axis_1e-16_ohm_m2": 11.4}, "ground_state": {"method": "r²SCAN", "program": "dft", "energy_above_hull_meV_per_atom": 12, "magnetic_order": "none"}, "notes_on_the_results": {"notes": ["The plasma frequency is 8.50 eV in the ab plane and 7.22 along c, with a root mean square of 8.09. On their own k-mesh, these sums have 0.36 states per eV and atom at the Fermi level.", "The resistivity times λ is 9.15 × 10⁻¹⁶ Ω m² in the ab plane and 11.4 along c, with a harmonic mean of 9.80."]}, "run_times": {"this_property": ["r²SCAN single point with band energies, 2 runs (8 atoms, 288 k-points): 13 s (bands at 56 k-points) and 18 s (bands at 128 k-points) on 4 vCPUs (AMD EPYC).", "r²SCAN single point with band energies, 11 runs (8 atoms, 288 k-points): from 12 s (bands at 304 k-points) to 39 s (bands at 1,965 k-points) on 16 vCPUs (AMD EPYC), summing to 3.6 min.", "BoltzTraP2, band interpolation and Boltzmann transport, 5 runs (8 atoms, 6 bands): from 12 s (56 irreducible k-points) to 31 s (1,965 irreducible k-points) on 4 vCPUs (AMD EPYC), summing to 89 s.", "BoltzTraP2, band interpolation and Boltzmann transport (8 atoms, 6 bands, 5,166 irreducible k-points): 2.2 min on 32 vCPUs (Intel Xeon).", "Together these used 2.3 vCPU-hours."]}}